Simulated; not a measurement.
{"formula": "YMnCl6", "space_group": "C2", "property": "electric field gradients and quadrupole couplings", "method": {"name": "r²SCAN+U+rVV10 (U = 1.7 eV on Mn)", "program": "dft", "known_error": "In our tests on 74 crystals, none a known magnet or with a U, 83 quadrupole couplings lay typically 10% from the measured ones, but small ones can be far off, and in four salts with nearly degenerate d orbitals Fe's Mössbauer splittings were mostly 1.6 to 3 times too large."}, "notes": ["The gradients are for atoms at rest. Vzz is the tensor's principal value of largest size. A coupling is the size of eQVzz/h, for the isotope's tabulated quadrupole moment Q (Stone, IAEA, INDC(NDS)-0833, 2021). A site's number counts its element's sites in the structure's order.", "The gradients are those of the magnetic state, whose order, uneven filling of the orbitals or slight distortion can give a site a gradient or an asymmetry that the structure's symmetry forbids. Where it makes a site's atoms differ, the largest is given. An NQR line leaves out the hyperfine field of that order, which would split it.", "The remaining notes are on the crystal's structure and ground state.", "In our tests on five chlorides and bromides, the gap in r²SCAN with a U was up to 1.5 eV too narrow.", "r²SCAN+U+rVV10 can choose the wrong magnetic order, or give one to a crystal that really has none."], "caution": "Some of these results are doubtful; see the notes after them.", "values": {"sites": {"Y": {"Vzz_1e21_V_per_m2": 3.6, "asymmetry": 0.4}, "Mn": {"Vzz_1e21_V_per_m2": 5.39, "asymmetry": 0.05, "isotope": "55Mn", "quadrupole_coupling_size_MHz": 43.0, "highest_NQR_line_MHz": 12.9}, "Cl1": {"Vzz_1e21_V_per_m2": 15.7, "asymmetry": 0.47, "Vzz_axis": "towards a neighbouring Mn", "isotope": "35Cl", "quadrupole_coupling_size_MHz": 31.0, "highest_NQR_line_MHz": 16.1}, "Cl2": {"Vzz_1e21_V_per_m2": 7.58, "asymmetry": 0.9, "Vzz_axis": "towards a neighbouring Mn", "isotope": "35Cl", "quadrupole_coupling_size_MHz": 15.0, "highest_NQR_line_MHz": 8.44}, "Cl3": {"Vzz_1e21_V_per_m2": 8.44, "asymmetry": 0.68, "Vzz_axis": "towards a neighbouring Mn", "isotope": "35Cl", "quadrupole_coupling_size_MHz": 16.7, "highest_NQR_line_MHz": 8.95}}}, "structure": {"cell": {"a": 6.322, "b": 11.404, "c": 6.097, "beta": 108.21}, "sites": [["Y", "2a", 0, 0, 0], ["Mn", "2a", 0, 0.3239, 0], ["Cl", "4c", 0.2275, 0.326, 0.7728], ["Cl", "4c", 0.2283, 0.169, 0.2505], ["Cl", "4c", 0.2362, 0.4729, 0.2521]], "relaxed_in": "r²SCAN+U+rVV10 (U = 1.7 eV on Mn)", "starting_structure": "a calculated one from the Open Quantum Materials Database"}, "ground_state": {"method": "r²SCAN+U+rVV10", "program": "dft", "energy_above_hull_meV_per_atom": 41, "magnetic_order": "ferromagnetic", "kind_of_order_is_decided_in_this_method": false}, "notes_on_the_results": {"notes": ["By Löwdin's projections, Cl1's p orbital along the axis of Vzz holds 1.64 electrons, and the two across it 1.88 each on average; Cl2's p orbital along the axis of Vzz holds 1.76 electrons, and the two across it 1.86 each on average; Cl3's p orbital along the axis of Vzz holds 1.75 electrons, and the two across it 1.86 each on average. These counts move charge from anions to cations, so they compare only between sites with like neighbours, and to about 0.03 electron. In our tests such counts followed large changes of a gradient, but not always those of about 10%.", "Where the asymmetry is near 1, Vzz's sign and axis say little.", "The remaining notes are on the crystal's structure and ground state.", "The magnetic order is undecided, since the lowest states are too close to rank with confidence.", "The gap depends on the order: in r²SCAN+U+rVV10 and on the same k-points, another state, with opposed spins and no net moment, has a gap that is 0.13 eV wider.", "The electrons with a U may settle in several states, and this is the lowest that a search found in this cell."]}, "run_times": {"this_property": ["r²SCAN+U+rVV10 single point with electric field gradients (8 atoms, 192 k-points, spin-polarised): 30 s on 16 vCPUs (Intel Xeon).", "r²SCAN+U+rVV10 single point (8 atoms, 192 k-points, spin-polarised): 53 s on 16 vCPUs (Intel Xeon).", "Together these used 22 vCPU-minutes."]}}